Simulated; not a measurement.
{"formula": "NiRh4Pt4", "space_group": "I4/mmm", "property": "optical response and colour of a metal", "method": {"name": "r²SCAN", "program": "dft", "known_error": "In our tests on 21 metals, its reflectance near 633 nm missed the measured one by 4 percentage points in the median, but by 19 to 28 in copper, TiN and AuAl₂, and in an earlier test by 38 in VN."}, "notes": ["The spectrum is that of independent particles, without local fields or spin–orbit coupling. The free electrons' damping isn't calculated, but taken as 0.1 eV. The transitions between bands are smeared by 0.1 eV, and their lifetimes, which would smooth peaks and dips, are left out.", "A reflectance is a flat surface's at normal incidence, and the colour is that of its mirror reflection in daylight. They and ε are means over polarisations. The film is free-standing and has that mean ε, and the sunlight is AM1.5G. The sphere is far smaller than the wavelength, and a value for a range is a mean over photon energy.", "These are the figures of the magnetic order that is given, and can change much with that order. The plasma energy and colour can be far off if the moments are false.", "The lowest plasmon is taken as the first energy at which ε₁ rises through zero with an ε₂ under 2, or under 5 if that zero is sharp.", "The remaining notes are on the crystal's structure and ground state.", "r²SCAN can give a metal moments that are too large, or that the real one lacks, and can choose the wrong order."], "values": {"unscreened_plasma_energy_of_free_electrons_eV": 6.17, "polarisation_of_plasmon_and_onset": "none, as they are those of the mean ε", "lowest_plasmon_eV": null, "interband_onset_eV": null, "reflectance_percent": {"450 nm": 72, "550 nm": 76, "633 nm": 78, "650 nm": 78}, "permittivity_at_633_nm": {"ε1": -26, "ε2": 28}, "interband_ε2": {"0.5 eV": 191, "0.75 eV": 100, "1 eV": 63, "1.25 eV": 50, "1.5 eV": 40, "2 eV": 26, "3 eV": 13, "5 eV": 4.7}, "plasmonic_quality_−ε1/ε2_at_633_nm": 0.93, "colour_CIELAB": {"L*": 90, "a*": 0, "b*": 3, "C*": 3}, "sunlight_absorbed_by_an_opaque_piece_percent": 21, "daylight_through_a_10_nm_film_percent": 14, "width_of_hyperbolic_range_eV": 0.0, "absorption_of_a_small_sphere_in_water_um2_per_um3": {"400 to 700 nm": 9.2, "700 to 1350 nm": 1.9}, "mean_interband_ε2_from_800_to_2500_nm": 78}, "structure": {"cell": {"a": 8.191, "c": 3.818}, "sites": [["Ni", "2a", 0, 0, 0], ["Rh", "8i", 0.3375, 0, 0], ["Pt", "8h", 0.3357, 0.3357, 0]], "relaxed_in": "r²SCAN", "starting_structure": "a calculated one from the Alexandria database"}, "ground_state": {"method": "r²SCAN", "program": "dft", "energy_above_hull_meV_per_atom": 23, "magnetic_order": "ferromagnetic"}, "notes_on_the_results": {"notes": ["The free electrons' plasma energy is 6.17 eV (6.1 across c and 6.2 along c). The mean ε₁ first rises through zero at 8.10 eV, but with an ε₂ of 2.6 that is too damped to count as a plasmon. With such a loss a zero counts only if its width is under a fifth of its energy, and this one's width is 4.65 eV. The mean ε has no plasmon up to 24 eV.", "The mean ε₂ of the transitions between bands is already over 1 at 0.3 eV, the lowest energy that is looked at, so no onset is given.", "The absorption of a small sphere of it in water has no strong, clear peak between 0.5 and 5 eV, but rises to 109 μm² per μm³ by 5 eV. The sphere's plasmon needs ε₁ near −3.5 and a small ε₂."]}, "run_times": {"this_property": ["r²SCAN single point with independent-particle optics (9 atoms, 1,280 k-points, 640-point k-mesh for the optics, 171 bands, k·p interpolation between the k-points, spin-polarised): 1.9 min on 16 vCPUs (AMD EPYC)."]}}